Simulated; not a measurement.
{"formula": "Ca4Se3S", "space_group": "P4/mmm", "property": "electronic permittivity and Born charges", "method": {"name": "HSE06 perturbation theory, with the ions held, on the structure from r²SCAN+rVV10", "program": "dft", "known_error": "In our tests of HSE06 on 19 crystals without moments, the electronic permittivity was typically 2% from the measured one, and at worst 35% too low."}, "notes": ["The indices and the reflectance, at normal incidence, hold well below the gap and above the vibrations, and the polarisability is by Clausius and Mossotti's relation. A single permittivity is a mean over directions, and the single index and the reflectance follow from the mean electronic permittivity. The principal indices are listed lowest first, and the birefringence is their spread.", "Tensors have x along a and y in the plane of a and b, and a Born tensor is that of the atom at its site's listed position, with a row for each direction of the field. An element's sites are numbered in the structure's order.", "The structure's stability wasn't tested in HSE06.", "The remaining notes are on the crystal's structure and ground state.", "The gap in r²SCAN+rVV10 is typically 20 to 30% too narrow, by our tests."], "caution": "Some of these results are doubtful; see the notes after them.", "values": {"electronic_permittivity": 4.84, "refractive_index": 2.2, "principal_refractive_indices": [2.199, 2.201, 2.201], "birefringence": 0.002, "reflectance_below_the_gap": 0.141, "electronic_polarisability_Å3_per_formula_unit": 26.9, "electronic_permittivity_tensor": [[4.84, 0, 0], [0, 4.84, 0], [0, 0, 4.83]], "born_charges_e": [{"site": "Ca1", "mean": 2.28, "tensor": [[2.31, 0, 0], [0, 2.31, 0], [0, 0, 2.22]]}, {"site": "Ca2", "mean": 2.34, "tensor": [[2.29, 0, 0], [0, 2.29, 0], [0, 0, 2.45]]}, {"site": "Ca3", "mean": 2.3, "tensor": [[2.31, 0, 0], [0, 2.31, 0], [0, 0, 2.29]]}, {"site": "Se1", "mean": -2.29, "tensor": [[-2.32, 0, 0], [0, -2.32, 0], [0, 0, -2.22]]}, {"site": "Se2", "mean": -2.26, "tensor": [[-2.28, 0, 0], [0, -2.28, 0], [0, 0, -2.24]]}, {"site": "S", "mean": -2.42, "tensor": [[-2.36, 0, 0], [0, -2.36, 0], [0, 0, -2.55]]}]}, "structure": {"cell": {"a": 4.139, "c": 11.698}, "sites": [["Ca", "1a", 0, 0, 0], ["Ca", "1b", 0, 0, 0.5], ["Ca", "2h", 0.5, 0.5, 0.2556], ["Se", "1c", 0.5, 0.5, 0], ["Se", "2g", 0, 0, 0.2518], ["S", "1d", 0.5, 0.5, 0.5]], "relaxed_in": "r²SCAN+rVV10", "starting_structure": "a calculated one from the Open Quantum Materials Database"}, "ground_state": {"method": "r²SCAN+rVV10", "program": "dft", "energy_above_hull_meV_per_atom": 9, "magnetic_order": "none"}, "notes_on_the_results": {"notes": ["Those differ slightly, which adds to the error of any difference between the runs, and can by itself fail a check.", "The field's k-mesh was a little too coarse. So HSE06's response is corrected by two thirds of the change that r²SCAN shows from that mesh to a converged one, since HSE06's electronic permittivity changed by about that share in our tests. Uncorrected, the mean electronic permittivity is 4.74."]}, "run_times": {"this_property": ["HSE06 single point (8 atoms, 18 k-points): 8 s on 16 vCPUs (AMD EPYC).", "HSE06 DFPT permittivity and Born charges with their ground state (8 atoms, 18 k-points): 3.6 min on 16 vCPUs (AMD EPYC).", "r²SCAN DFPT permittivity and Born charges with their ground state (8 atoms, 18 k-points): 27 s on 4 vCPUs (AMD EPYC).", "r²SCAN DFPT permittivity and Born charges with their ground state (8 atoms, 100 k-points, further k-points of its own for the field's response): 15 s on 16 vCPUs (AMD EPYC).", "Together these used 66 vCPU-minutes."]}}